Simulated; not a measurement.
{"formula": "ZrTiNi4", "space_group": "F-43m", "property": "relaxed structure and formation energy", "method": {"name": "r²SCAN", "program": "dft", "known_error": "On alloys and other crystals with few anions or none in our tests, it missed measured formation enthalpies by 0.05 eV per atom and volumes by 1.5% on average. Its competing phases and elements may have used any of our builds. Put on one zero, their energies agreed within 0.13 meV per atom in nine of ten, but about one magnetic run in fifty ended in another state."}, "notes": ["A learned potential took the relaxation's first steps, and DFT finished it. No distortion of lower symmetry was looked for, except any that an order of spins or orbitals brings, so the crystal may be unstable against one.", "The hull is built from a list of measured and predicted phases of these elements, in the same method. Most of those were relaxed by a learned potential and then loosely by DFT, which in a few left the potential's cell as it was.", "In our tests the cohesive energies of 22 transition metals missed by 0.4 eV per atom on average, and a compound carries its elements' errors in proportion.", "The states at the Fermi level are averaged over about 0.1 eV.", "The formation energy is relative to ω-Zr (lower in r²SCAN than its usual form), ω-Ti (lower in r²SCAN than its usual form) and ferromagnetic fcc Ni.", "Our list of phases has no other structure of this formula, so none was compared."], "values": {"formation_energy_eV_per_atom": -0.368, "energy_above_hull_meV_per_atom": 94, "cohesive_energy_eV_per_atom": 5.2, "band_gap_eV": 0.0, "states_at_fermi_level_per_eV_per_atom": 1.04, "unenhanced_sommerfeld_coefficient_mJ_per_K2_per_mol_of_atoms": 2.45, "density_g_per_cm3": 7.95, "volume_Å3_per_atom": 13.01, "magnetic_order": "none", "dimensions_of_bonding": 3, "is_polar": false, "nearest_neighbours_Å": {"Ni–Ni": 2.39, "Ti–Ni": 2.81, "Zr–Ni": 2.81}, "neighbours": {"Zr": "12 Ni at 2.81 Å and 4 Ti at 2.94 Å", "Ti": "12 Ni at 2.81 Å and 4 Zr at 2.94 Å", "Ni": "6 Ni (3 at 2.39 and 3 at 2.41 Å), 3 Ti at 2.81 Å and 3 Zr at 2.81 Å [icosahedron]"}, "lowest_mixture_of_other_formulas": [{"formula": "TiNi3", "space_group": "P6_3/mmc", "share_of_atoms": 0.667, "formation_energy_eV_per_atom": -0.465, "structure_is_from": "the Materials Project"}, {"formula": "ZrNi", "space_group": "Cmcm", "share_of_atoms": 0.333, "formation_energy_eV_per_atom": -0.456, "structure_is_from": "the Materials Project"}], "energy_above_that_mixture_meV_per_atom": 94}, "structure": {"cell": {"a": 6.784}, "sites": [["Zr", "4a", 0, 0, 0], ["Ti", "4c", 0.25, 0.25, 0.25], ["Ni", "16e", 0.6243, 0.6243, 0.6243]], "relaxed_in": "r²SCAN", "before_relaxation": {"source": "a calculated one from the Alexandria database", "space_group": "F-43m", "cell": {"a": 6.847}, "sites": [["Zr", "4a", 0, 0, 0], ["Ti", "4c", 0.25, 0.25, 0.25], ["Ni", "16e", 0.6244, 0.6244, 0.6244]]}}, "notes_on_the_results": {"notes": ["No lower state came from starting with parallel or opposed spins."]}, "run_times": {"relaxation_and_ground_state": ["The learned potential PET-OMat, first guess at the structure, which DFT may not use (6 atoms): 12 s on 4 vCPUs (AMD EPYC).", "r²SCAN single point, 14 runs: from 7 s (6 atoms, 5×5×5 k-mesh, spin-polarised) to 61 s (12 atoms, 256 k-points, spin-polarised, light settings) on 4 vCPUs, summing to 4.6 min.", "r²SCAN relaxation (6 atoms, 8×8×8 k-mesh, 5 steps): 9 s on 4 vCPUs (Intel Xeon).", "r²SCAN single point with band energies (6 atoms, 8×8×8 k-mesh, bands at 108 k-points): 19 s on 4 vCPUs (Intel Xeon).", "Together these used 21 vCPU-minutes."]}}